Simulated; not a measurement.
{"material": "amorphous LaAlO₃", "defect": "B in place of Al", "method": "These results are calculated by density functional theory, in the hybrid HSE06 unless a key names another functional. The film is modelled by 6 periodic cells, with no surface, which were chosen from 8 for a low energy and a wide gap. First the learned potential PET-MAD-S 1.6 quenched them from the melt at about 60 K/ps, with springs to keep hot anions from pairing. r²SCAN then aged each by keeping whichever of over 100 local disturbances lowered it, and r²SCAN+rVV10 relaxed it to zero stress. Plain r²SCAN then relaxed its atoms once more. Each site is a random Al atom of a cell. The film only relaxes about the defect, and isn't melted or annealed with it, so an impurity that was there during growth may be bonded otherwise. Our plane-wave PAW DFT code relaxed each charge at fixed volume and spin, first in r²SCAN (500 eV) from distorted starts and from the neighbouring charges' structures, and then in HSE06 (450 eV) from the best of those, at the k-point (¼, ¼, ¼), with Γ too for the band edges. Spin–orbit coupling and zero-point motion are left out. Charged cells have Kumagai and Oba's correction, and vertical levels that of Gake et al., both in our own code, with the film's dielectric constants from perturbation theory in r²SCAN, at Γ in one to three of its cells.", "known_error": "In our tests, mostly on vacancies, H and main-group guests in oxides and nitrides, a site's thermodynamic level in HSE06 moved by 0.05 eV in VASP at the same structures (root mean square), by 0.2 in a cell four times as large, and by 0.2 with 60% more starts, which moved a mean of six sites by 0.1. Most hardly moved, and a few by 1 eV or more. Those starts moved HSE06's vertical levels by 0.4 eV, and formation energies in both HSE06 and r²SCAN by 0.2, apart from two sites in Si₃N₄. Where we compared them, HSE06's gaps of such cells lay from about 1.5 eV under measured ones (SiO₂ and AlN) to about 1 over (Nb₂O₅), so whether a level near an edge is in a real film's gap isn't settled.", "check_against_measurements": "In HSE06, eleven vertical levels in amorphous oxides were 0.9 eV from measured absorption, photoemission and detrapping energies (root mean square), which misses our bar of 0.6, though an absorption also has the attraction that these leave out. The error in a change was 1.2 eV, against 2.1 for predicting none. HSE06's thermodynamic levels in two silicate glasses failed against redox potentials in melts: under 80% of pairs were in order, and changes were worse than predicting none. A melt compensates each charge and these cells don't, and the errors follow the defect's charge, by about 1 eV for each unit.", "definitions": "A level is the Fermi level at which two relaxed charges are equal in energy, whatever barrier lies between them. A vertical level keeps the atoms of its first charge, and has no attraction between electron and hole. Each method's edges are its own highest filled and lowest empty levels of the same cell with nothing added. They can be tail states, and they and the film's own traps can lie on the miscoordinated atoms that a fast quench leaves. U is the level at which a charge gains an electron less that at which it loses one. It is given only at sites where every carrier is on or beside the defect, and the spin on the B changes in both steps with no bond between anions made or broken, so its mean needn't be the difference of the mean levels. A carrier counts as spread if under about half of it lies in a sphere of 15 atoms' volume. So small a cell can't hold a shallow, hydrogen-like state. A state with no unpaired electron is spin-restricted. Each method has its own state of each charge, which is the lowest that it found, except that one with a spread carrier has to be 0.7 eV lower to count, and one with a carrier trapped elsewhere 0.5 eV. Charges that weren't tried can be lower, as the film itself can trap further carriers. A bond is any contact within 0.45 Å of the covalent radii's sum that no third atom bridges at over 80°. Formation energies have the Fermi level at the method's own valence edge, and exchange atoms with α-rhombohedral B and fcc Al. They leave out what the glass itself gained, where undoing the defect shows a gain. If the B held all the change, its formal valence would be the charge plus 3. An atom's spin or share is that in its Voronoi cell.", "charges_tried": ["+1", "0", "−1"], "site": "2 of 6", "place_angstrom": [2.26, 4.85, 5.57], "bonds_of_the_Al_that_was_there_in_r2scan": "O at 1.73, O at 1.75, O at 1.76, O at 1.79 Å", "the_host_cells_atoms_by_number_of_bonds_in_r2scan": {"Al": {"4": 21}, "La": {"6": 4, "7": 9, "8": 5, "9": 3}, "O": {"3": 17, "4": 43, "5": 3}}, "structure_before_relaxing_made_from_the_r2scan_host": {"lattice_angstrom": [[11.411, -0.065, 0.473], [-0.072, 11.292, -0.058], [0.481, -0.054, 11.593]], "positions_angstrom": {"Al1": [11.92, 5.52, 1.99], "Al2": [7.65, 8.76, 8.84], "Al3": [3.62, 9.73, 10.02], "Al4": [9.8, 1.09, 1.59], "Al5": [4.79, 3.87, 7.69], "Al6": [2.15, 7.43, 3.64], "Al7": [1.24, 0.4, 2.74], "Al8": [10.94, 6.61, 10.83], "Al9": [7.54, 11.59, 9.66], "Al10": [1.24, 2.41, 1.08], "Al11": [5.51, 10.56, 7.52], "Al12": [8.91, 5.59, 6.35], "Al13": [5.72, 2.47, 2.83], "Al14": [5.04, 7.95, 3.65], "Al15": [11.21, 4.38, 7.81], "Al16": [11.03, 9.11, 3.89], "Al17": [5.98, 10.92, 4.45], "Al18": [9.51, 6.64, 3.52], "Al19": [9.07, 0.08, 4.43], "Al20": [2.03, 7.95, 8.75], "La21": [8.03, 2.12, 7.08], "La22": [11.22, 7.58, 7.05], "La23": [10.89, 3.4, 4.6], "La24": [10.33, 2.48, 10.2], "La25": [11.61, 0.79, 6.89], "La26": [2.59, 9.81, 5.88], "La27": [4.68, 11.22, 0.88], "La28": [6.4, 4.93, 4.74], "La29": [2.49, 4.85, 9.91], "La30": [4.94, 7.1, 7.62], "La31": [2.52, 1.21, 9.29], "La32": [8.25, 9.52, 1.08], "La33": [7.91, 5.55, 9.33], "La34": [8.18, 4.66, 1.39], "La35": [7.71, 8.44, 5.52], "La36": [4.89, 7.22, 0.02], "La37": [5.85, 3.12, 10.69], "La38": [0.9, 8.65, 0.45], "La39": [3.65, 1.87, 5.25], "La40": [10.57, 10.08, 9.61], "La41": [3.56, 4.71, 2.23], "O42": [9.11, 0.75, 8.87], "O43": [8.82, 0.12, 2.7], "O44": [9.65, 6.81, 5.29], "O45": [10.56, 2.89, 7.22], "O46": [4.68, 3.48, 3.88], "O47": [9.83, 9.89, 4.88], "O48": [9.22, 5.48, -0.69], "O49": [0.68, 5.33, 6.11], "O50": [7.92, 3.22, 9.22], "O51": [4.08, 0.08, 10.56], "O52": [10.43, 5.29, 2.9], "O53": [11.34, 1.49, 2.53], "O54": [7.36, 6.26, 6.75], "O55": [5.52, 7.23, 5.2], "O56": [8.68, 4.12, 5.49], "O57": [3.75, 9.01, 11.64], "O58": [9.81, 11.26, 0.18], "O59": [1.78, 3.25, 4.93], "O60": [10.53, 8.25, 11.41], "O61": [6.6, 7.56, 9.55], "O62": [9.93, 1.41, 5.13], "O63": [9.84, 5.5, 7.81], "O64": [6.07, 9.25, 0.84], "O65": [1.69, 0.32, 4.42], "O66": [11.75, 6.11, 0.35], "O67": [5.41, 0.83, 3.42], "O68": [0.8, 8.3, 4.4], "O69": [10.1, 8.11, 2.78], "O70": [1.58, 6.9, 2.04], "O71": [3.97, 3.02, 9.0], "O72": [4.21, 9.69, 8.34], "O73": [3.37, 7.13, 9.54], "O74": [4.88, 10.88, 5.86], "O75": [2.4, 1.2, 1.7], "O76": [0.5, 7.11, 8.93], "O77": [2.4, 7.83, 7.04], "O78": [4.92, 2.62, 1.3], "O79": [9.18, 8.35, 8.1], "O80": [8.06, 9.93, 10.06], "O81": [2.54, 0.83, 6.97], "O82": [7.84, 6.34, 3.25], "O83": [6.92, 0.94, 11.19], "O84": [3.41, 8.65, 3.8], "O85": [6.45, 0.52, 8.38], "O86": [5.79, 3.03, 6.52], "O87": [11.96, 4.01, 9.31], "O88": [1.6, 2.62, 10.98], "O89": [6.64, 9.19, 7.42], "O90": [9.86, 2.6, 12.53], "O91": [7.56, -0.02, 5.32], "O92": [5.54, 5.1, 8.67], "O93": [6.94, 5.09, 11.51], "O94": [2.67, 5.9, 4.26], "O95": [6.22, 9.33, 3.75], "O96": [4.9, 6.7, 2.41], "O97": [0.39, 9.89, 7.0], "O98": [1.85, 9.47, 9.71], "O99": [3.58, 5.05, -0.03], "O100": [11.72, 0.84, 9.28], "O101": [1.25, 4.02, 1.84], "O102": [11.96, 10.05, 2.72], "O103": [3.56, 4.73, 6.75], "O104": [7.18, 3.36, 3.02], "B105": [2.26, 4.85, 5.57]}}, "gap_in_hse06_ev": 5.29, "gap_in_r2scan_ev": 4.23, "levels": [{"charges": "+1/0", "above_valence_edge_in_hse06_ev": 0.67, "below_conduction_edge_in_hse06_ev": 4.62, "above_valence_edge_in_r2scan_ev": 0.03, "notes_on_hse06": ["Here the spin changes on the atoms beside the B, and hardly on the B itself."]}, {"charges": "0/−1", "above_valence_edge_in_hse06_ev": 4.88, "below_conduction_edge_in_hse06_ev": 0.42, "above_valence_edge_in_r2scan_ev": 4.05, "notes_on_hse06": ["Here a carrier lies mainly on the film's atoms beyond the defect's first neighbours at charge −1, in a trap that the film has anyway or that the defect made."]}], "vertical_levels": [{"from_charge": "+1", "to_charge": "0", "above_valence_edge_in_hse06_ev": 2.61, "below_conduction_edge_in_hse06_ev": 2.69}], "states_in_hse06": [{"charge": "+1", "unpaired_electrons": 1, "carriers": "on or beside the defect", "lowest_of_the_charges_tried_at_fermi_levels": "below 0.67 eV", "formation_energy_in_r2scan_ev": 1.91, "correction_included_in_hse06_ev": 0.03, "bonds_of_the_added_B": "O at 1.43, O at 1.44, O at 1.48, O at 1.56 Å", "atoms_with_most_spin": [{"atom": "O59", "spin": 0.75, "from_the_added_atom_angstrom": 1.6, "bonds": "B at 1.56, La at 2.57, La at 2.62 Å"}, {"atom": "O45", "spin": 0.14, "from_the_added_atom_angstrom": 3.1, "bonds": "Al at 1.74, La at 2.30, La at 2.35 Å"}, {"atom": "O94", "spin": 0.1, "from_the_added_atom_angstrom": 1.4, "bonds": "B at 1.44, Al at 1.76, La at 2.69 Å"}], "other_minima": [{"uncorrected_energy_over_this_in_hse06_ev": 0.05, "unpaired_electrons": 1}], "unpaired_electrons_tried_in_either_method": [1], "starts": {"HSE06": 4, "r²SCAN": 11}, "largest_force_ev_per_angstrom": 0.016, "relaxed_positions_of_atoms_that_moved_over_0.15_angstrom": {"Al5": [4.66, 3.92, 7.58], "Al6": [2.13, 7.35, 3.81], "Al12": [9.02, 5.5, 6.29], "Al15": [11.56, 4.36, 7.69], "La21": [7.84, 2.08, 7.02], "La23": [10.73, 3.25, 4.41], "La25": [11.42, 0.69, 6.94], "La39": [3.55, 2.02, 5.3], "O42": [9.13, 0.86, 8.73], "O44": [9.78, 6.73, 5.27], "O45": [11.33, 3.01, 6.62], "O49": [1.24, 5.51, 6.39], "O54": [7.51, 6.24, 6.71], "O59": [1.76, 3.79, 4.77], "O62": [9.75, 1.37, 5.25], "O63": [10.05, 5.3, 7.67], "O65": [1.54, 0.53, 4.44], "O70": [1.6, 6.8, 2.2], "O71": [3.89, 3.15, 8.97], "O77": [2.48, 7.98, 7.12], "O79": [9.25, 8.18, 8.26], "O84": [3.38, 8.57, 3.93], "O87": [11.99, 3.82, 9.26], "O92": [5.5, 5.17, 8.42], "O94": [2.72, 5.85, 4.51], "O103": [3.43, 4.46, 6.42]}}, {"charge": "0", "unpaired_electrons": 0, "lowest_of_the_charges_tried_at_fermi_levels": "above 0.67 eV and below 4.88 eV", "formation_energy_in_r2scan_ev": 1.94, "bonds_of_the_added_B": "O at 1.47, O at 1.47, O at 1.50, O at 1.53 Å", "other_minima": [{"uncorrected_energy_over_this_in_hse06_ev": 0.07, "unpaired_electrons": 0}], "unpaired_electrons_tried_in_either_method": [0], "starts": {"HSE06": 2, "r²SCAN": 14}, "largest_force_ev_per_angstrom": 0.029, "relaxed_positions_of_atoms_that_moved_over_0.15_angstrom": {"Al5": [4.63, 3.91, 7.56], "Al6": [2.13, 7.32, 3.82], "Al15": [11.4, 4.34, 7.77], "La25": [11.47, 0.69, 6.91], "La39": [3.5, 2.07, 5.26], "O45": [10.77, 2.9, 7.04], "O48": [9.18, 5.65, -0.66], "O49": [1.02, 5.3, 6.19], "O59": [1.8, 3.56, 4.74], "O60": [10.64, 8.35, 11.47], "O63": [9.99, 5.43, 7.74], "O65": [1.55, 0.46, 4.43], "O70": [1.6, 6.82, 2.19], "O79": [9.25, 8.26, 8.22], "O84": [3.38, 8.55, 3.94], "O92": [5.42, 5.18, 8.44], "O94": [2.64, 5.81, 4.51], "O103": [3.33, 4.39, 6.43]}}, {"charge": "−1", "unpaired_electrons": 1, "carriers": "some trapped elsewhere in the film", "lowest_of_the_charges_tried_at_fermi_levels": "above 4.88 eV", "formation_energy_in_r2scan_ev": 5.98, "correction_included_in_hse06_ev": 0.14, "bonds_of_the_added_B": "O at 1.47, O at 1.47, O at 1.50, O at 1.53 Å", "atoms_with_most_spin": [{"atom": "La32", "spin": 0.25, "from_the_added_atom_angstrom": 8.7, "bonds": "O at 2.19, O at 2.54, O at 2.55, O at 2.58, O at 2.79, O at 2.97 Å"}, {"atom": "La36", "spin": 0.14, "from_the_added_atom_angstrom": 6.5, "bonds": "O at 2.44, O at 2.44, O at 2.46, O at 2.50, O at 2.64, O at 2.64, O at 3.06 Å"}, {"atom": "La34", "spin": 0.13, "from_the_added_atom_angstrom": 7.2, "bonds": "O at 2.29, O at 2.32, O at 2.43, O at 2.50, O at 2.71, O at 2.75 Å"}], "other_minima": [{"uncorrected_energy_over_this_in_hse06_ev": 0.08, "unpaired_electrons": 1}], "unpaired_electrons_tried_in_either_method": [1], "starts": {"HSE06": 3, "r²SCAN": 14}, "largest_force_ev_per_angstrom": 0.024, "relaxed_positions_of_atoms_that_moved_over_0.15_angstrom": {"Al5": [4.63, 3.91, 7.55], "Al6": [2.13, 7.34, 3.83], "Al15": [11.47, 4.33, 7.74], "La25": [11.43, 0.68, 6.94], "La36": [5.07, 7.3, 0.1], "La39": [3.49, 2.07, 5.24], "O44": [9.8, 6.75, 5.32], "O45": [10.84, 2.92, 6.96], "O48": [9.34, 5.4, -0.76], "O49": [1.06, 5.33, 6.18], "O50": [7.91, 3.31, 9.09], "O54": [7.51, 6.27, 6.75], "O59": [1.81, 3.59, 4.71], "O60": [10.7, 8.3, 11.43], "O63": [10.03, 5.39, 7.74], "O64": [6.05, 9.43, 0.84], "O65": [1.52, 0.47, 4.44], "O70": [1.58, 6.82, 2.21], "O79": [9.25, 8.21, 8.28], "O82": [7.84, 6.4, 3.5], "O83": [6.9, 1.04, 11.05], "O84": [3.38, 8.57, 3.94], "O87": [12.08, 3.87, 9.27], "O92": [5.45, 5.17, 8.41], "O94": [2.68, 5.83, 4.5], "O103": [3.35, 4.39, 6.41]}}]}